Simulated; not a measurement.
{"fragment": "H2O2", "formula": "H2O2", "covered_by": "PhMe*, 2 in the cell, or 1.1 a nm²", "abbreviations": {"PhMe": "toluene, C7H8"}, "face": "Mo(110)", "about": "Part of a network of reactions for the thermal atomic layer deposition of Mo on itself. The slab was cut from the crystal at rev-vdW-DF2's lattice (a = 3.149 Å), and is 6.7 Å thick, with its lowest 50% of atoms held. In rev-vdW-DF2's tests of this slab with Cl, CO and an adatom, a finer k-mesh than the energies' moved an energy of adsorption by up to 0.03 eV (1.5%), a wider cell (where the site was the same) by 0.02 eV (0.8%), and more held layers by 0.02 eV (0.9%), where the percentages are of those energies' mean size. ", "method": "Plane-wave PAW DFT in our DFT code. rev-vdW-DF2 made the structures and vibrations, from starts that learned potentials proposed, and r²SCAN+rVV10, optB88-vdW and RPBE are single points on those structures. optB88-vdW is close kin to rev-vdW-DF2, so their agreement shows little. RPBE has no dispersion, so it binds large fragments too weakly, to the slab and to each other. A star marks what is adsorbed. Energies are electronic, with no zero-point energy unless they say so. PET-MAD ran with D3 dispersion. The slab is Mo100, with its lowest 50 atoms held, in a cell of 1.75 nm² by 25 Å, with a dipole correction. Its k-mesh is 2×2 shifted for structures and 3×3 for energies, which are extrapolated from a Gaussian smearing of 0.2 eV. Each energy had a search for lower electronic states. rev-vdW-DF2's also tested for a magnet, and the other methods have spin only where it found one. In a bond or a structure the slab's atoms are marked (s) and the layer's (l), and z is from the slab's highest atom under the layer alone. Atoms count as bonded within 1.22 times the sum of their covalent radii plus 0.1 Å, and hollows of different stacking aren't told apart. The layer's copies are spectators, and whatever the equation names is added to them. Every structure has that same count, which stay whole on the slab but are arranged anew, and its energy is taken against the layer alone, as its own search arranged it, which needn't be the lowest way. What is added can squeeze the spectators into the rest of a small cell, which can cost more than on a wide face at this coverage. Only a metal atom that is added, bare or in a complex, may bond to spectators, and not if one of its ligands is their like. Any other bond to one counts as another species, and so as another step. Whether such a layer would form, or last at a process's temperature, isn't tested here.", "the_layer_alone_in_rev-vdW-DF2": {"copies_by_their_bonds": {"C to 1 Mo (×3); C to 2 Mo (×2); C to 3 Mo": 2}}, "known_errors": ["Against 9 binding energies of H, O and small molecules on Ru, Rh and Ir, derived from measurements, the mean absolute error was 0.33 eV (29% of the mean size) in rev-vdW-DF2, 0.49 (43%) in r²SCAN+rVV10, 0.33 (29%) in optB88-vdW and 0.29 (25%) in RPBE. In rev-vdW-DF2, all of them were too strong. RPBE's error is mostly that of NH₃ and two alkanes, which it binds too weakly or not at all. In rev-vdW-DF2, 7 differences between them of over 0.2 eV (0.61 on average) were 25% off, and 100% had the right sign. So rev-vdW-DF2 missed our pass mark (0.2 eV and 25%, with differences under 50% off and 85% right in sign). Trends between faces are barely tested. No measured case had a halogen, a precursor or a large ligand, or was on Mo or a compound.", "That check is of clean faces. Among spectators only two values were checked, water's binding among O on Ru and CO's barrier to burning among O on Rh (with 0.44 of a layer, against the measured 0.5), and the mean absolute error was 0.18 eV (20% of the mean size) in rev-vdW-DF2, 0.33 (37%) in r²SCAN+rVV10, 0.18 (21%) in optB88-vdW and 0.27 (30%) in RPBE. These are too few for a pass.", "A lower arrangement may exist. A fragment that is no step's reactant has seldom had such a start.", "Of 161 random states and tops on covered faces, a search twice as long from another seed found one lower by over 0.1 eV for 29 (18%), by 1.12 eV at most, and only a higher one for 25. It found one for 1 of the 2 that had none.", "In 14 random cases with no spin in the narrower cells, VASP's r²SCAN+rVV10 gave the saddles' heights over their two ends within 0.008 eV of this program's on average (1.0% of their mean size), and 0.04 eV at worst."], "search": "The learned potential PET-MAD relaxed 73 starts, and then 32 changes to the lowest. Some were set aside, as it broke up (37 starts). Another learned potential relaxed the lowest again. DFT relaxed 4 of the proposed structures.", "outcome": "No minimum was found in which it and the layer both stay whole, with no bond between them that would count as another species. In rev-vdW-DF2 the lowest of the starts that broke gave 2 OH*.", "run_times": ["a search for a fragment's layers with the learned potential PET-MAD (175 atoms): 1,630 s on 16 vCPUs (AMD EPYC).", "anneals by molecular dynamics, and relaxations with a learned potential, and not DFT (130 atoms): 56 s on one shared H100.", "relaxations with a learned potential, and not DFT, 2 runs (130 to 134 atoms): 2 to 3 s each on one shared H100.", "rev-vdW-DF2 relaxation of a slab in our DFT code, 8 runs (130 to 134 atoms): 280 to 962 s each on 16 vCPUs (AMD EPYC).", "rev-vdW-DF2 single point on a slab in our DFT code, with a search for lower electronic states, 2 runs (130 atoms): 67 to 724 s each on 16 vCPUs (AMD EPYC).", "a search for a fragment's poses with the learned potential PET-MAD (104 atoms): 360 s on 16 vCPUs (AMD EPYC).", "a search for a fragment's poses among spectators with the learned potential PET-MAD (134 atoms): 1,100 s on 16 vCPUs (Intel Xeon).", "r²SCAN+rVV10 single point on a slab in our DFT code, with a search for lower electronic states (130 atoms): 367 s on 16 vCPUs (AMD EPYC).", "optB88-vdW single point on a slab in our DFT code, with a search for lower electronic states (130 atoms): 108 s on 16 vCPUs (AMD EPYC).", "RPBE single point on a slab in our DFT code, with a search for lower electronic states (130 atoms): 120 s on 16 vCPUs (Intel Xeon)."]}